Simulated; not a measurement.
{"material": "P6₃/mmc Ho(0001) on Pm-3m VTc(111)", "family": "joints between two conductors", "design": {"substrate": "VTc", "film": "Ho", "fit": 1}, "method": "One abrupt interface between two stoichiometric slabs in vacuum, at 0 K, with the film strained to the substrate. Each crystal was relaxed beforehand in r²SCAN+rVV10 in VASP. The learned potential PET-MAD ranked its faces and endings, and with D3 chose the arrangement, and but for a ferromagnet set the film's thinning and inner displacements and each slab's far face, which DFT holds as they are. r²SCAN+rVV10 in our DFT code (PAW, 480 eV, dipole correction) relaxed up to 6 Å on each side of the interface, and the same atoms of each slab alone, for up to three pairs of endings. The values are those of the pair with the highest work of separation less what its two cuts cost in the potential.", "check_against_measurements": {"summary": "The works were compared with published values for 30 pairs. The 6 pairs of solid elements, whose values rest on estimated surface energies, were 0.27 J/m² off (root mean square), but the 24 of a metal on a carbide, nitride or boride, mostly measured as liquid drops and then raised by 28% (the median by which the solid metals' calculated surface energies exceed their liquids' measured surface tensions), were 1.3 J/m² too high on average, and their differences hardly beat predicting none (1.15 against 1.26 J/m²). The work functions of 41 faces, nearly all of elements, were 0.31 eV off, and 0.11 eV too low on average. Works between other compounds, and the distance, are unchecked. About a fifth of the library was added after this comparison: most of its magnets, ordered alloys and semimetals, every crystal of over 24 atoms, and those with Pr, Nd or a noble gas.", "properties": {"work of separation": {"bar": "missed, with an error in a change of 1.18 J/m², against a bar of 0.45 and 1.44 for predicting no change", "least_change_taken_as_resolved": "1.45 J/m²"}, "contact potential": {"bar": "missed, with an error in a change of 0.41 eV, against a bar of 0.30 and 0.82 for predicting no change", "least_change_taken_as_resolved": "0.45 eV"}}}, "known_limit": "Where our DFT code holds a lanthanide's 4f shell in the core, it uses pslibrary's PAW files with an added f projector. That projector was set by agreement with VASP, so a repeat in VASP isn't wholly independent. Where a line on other endings gives only their values, their warnings weren't printed. Such an ending may have a field, charge in its bands, next to no gap or rearranged atoms, as about half of those in a test of junctions did.", "warnings": ["The 4f electrons of Ho are held in the core, as for a trivalent atom.", "Nothing tests whether the two crystals would react, or whether this interface could be grown. Other faces, endings or oxygen contents can give very different values."], "substrate": {"formula": "VTc", "space_group": "Pm-3m", "lattice_lengths_A": [3.003, 3.003, 3.003], "face": "(111)", "cells_in_the_ending": 1, "outer_planes_before_relaxing": "Tc, V at 0.9 Å, Tc at 1.7 Å, V at 2.6 Å", "bare_work_function_eV": 4.16}, "film": {"formula": "Ho", "space_group": "P6_3/mmc", "lattice_lengths_A": [3.595, 3.595, 5.544], "face": "(0001)", "cells_in_the_ending": 1, "outer_planes_before_relaxing": "Ho, Ho at 2.8 Å", "bare_work_function_eV": 3.28}, "fit": "4 cells of Ho(0001) on 3 of VTc(111), with [2-1-10] along [1-21], in 46.9 Å² and 62 atoms; the film is strained by +2.3% and +2.3% in the plane and −1.6% along its normal", "values": {"work_of_separation_J_per_m2": 3.94, "shortest_distance_across_A": 2.53, "contact_potential_eV": -0.87}, "standard_errors": {}, "definitions": {"work_of_separation_J_per_m2": "The energy to part the interface into two relaxed slabs, with the film still strained.", "shortest_distance_across_A": "The shortest distance between an atom of the substrate and one of the film.", "contact_potential_eV": "The film's work function less the substrate's, on the bare faces that join."}, "search": ["the learned potential PET-MAD, with D3's dispersion, relaxed 32 placings of 2 pairs of endings, and has a work of separation of 3.89 J/m² for this one", "VTc ends, before relaxing and in one cell of its face, in Tc, V at 0.9 Å, Tc at 1.7 Å, V at 2.6 Å", "Ho ends, before relaxing and in one cell of its face, in Ho, Ho at 2.8 Å", "the potential has no spin, and was given Y in place of Ho"], "other_endings": ["in the same DFT with VTc ending in V, Tc at 0.9 Å, V at 1.7 Å, Tc at 2.6 Å, which ranks 0.56 J/m² behind: contact potential −0.70 eV and work of separation 3.37 J/m²"], "bonding": "shortest distance across 2.53 Å (Ho–Tc, the film's atom first); contacts within 1.17 times their covalent radii and 0.7 Å of both atoms' shortest: Ho–Tc 14.9 per nm² at 2.53–3.20 Å, Ho–V 4.3 per nm² at 2.92–3.22 Å", "structure": {"cell_A": [[0.0, 7.356, 0.0], [-6.371, -3.678, 0.0], [0.0, 0.0, 38.4]], "symbols": "V Tc V Tc V Tc V Tc V Tc V Tc V Tc V Tc V Tc V Tc V Tc V Tc V Tc V Tc V Tc V Tc V Tc V Tc V Tc V Tc V Tc Ho Ho Ho Ho Ho Ho Ho Ho Ho Ho Ho Ho Ho Ho Ho Ho Ho Ho Ho Ho", "substrate_atoms": 42, "positions_from_the_learned_potential_A": [[-4.24, 2.45, 7.2], [-2.12, 1.23, 7.94], [-4.25, -0.0, 8.64], [-4.25, 2.45, 9.56], [-2.12, 1.23, 10.45], [-4.25, -0.0, 11.28], [-4.25, 2.45, 12.15], [-2.12, 1.23, 13.0], [-4.24, 0.0, 13.87], [-4.25, 2.45, 14.71], [-2.12, 1.23, 15.58], [-4.18, 0.04, 16.43], [-4.25, 2.45, 17.31], [-1.95, 1.31, 18.02], [-6.37, -1.23, 7.2], [-4.25, -2.45, 7.94], [-6.37, 3.68, 8.64], [-0.0, 2.45, 9.56], [-4.25, 4.9, 10.45], [-0.0, 7.36, 11.28], [-6.37, -1.23, 12.15], [-4.25, 4.9, 13.0], [-6.37, 3.68, 13.87], [-6.37, -1.22, 14.71], [-4.25, -2.45, 15.58], [-6.37, 3.61, 16.43], [-6.37, -1.22, 17.18], [-4.41, -2.35, 18.02], [-2.12, 6.13, 7.2], [-0.0, 4.9, 7.94], [-2.12, 3.68, 8.64], [-2.12, 6.13, 9.56], [-0.0, 4.9, 10.45], [-2.12, 3.68, 11.28], [-2.12, 6.13, 12.15], [-0.0, 4.91, 13.0], [-2.13, 3.68, 13.87], [-2.12, -1.22, 14.71], [-6.37, 1.23, 15.58], [-2.18, 3.71, 16.43], [-2.12, -1.22, 17.29], [-6.37, 1.05, 18.03], [-3.14, 0.67, 31.2], [-4.2, 2.52, 28.49], [-3.14, 0.69, 25.67], [-4.21, 2.52, 22.81], [-3.61, 0.35, 19.73], [-3.14, 4.35, 31.2], [-4.2, -1.16, 28.49], [-3.14, 4.37, 25.67], [-4.17, -1.23, 22.88], [-2.71, 4.03, 19.7], [-6.32, -1.17, 31.2], [-1.01, 4.36, 28.49], [-6.33, -1.15, 25.67], [-0.97, 4.42, 22.86], [-6.35, -1.23, 20.17], [-6.32, 2.51, 31.2], [-1.01, 0.68, 28.49], [-6.33, 2.53, 25.67], [-1.09, 0.7, 22.91], [-0.02, 6.65, 19.74]], "relaxed_positions_A": [[-4.24, 2.45, 7.2], [-2.12, 1.23, 7.94], [-4.25, 0.0, 8.64], [-4.25, 2.45, 9.56], [-2.12, 1.23, 10.45], [-4.25, -0.0, 11.28], [-4.25, 2.45, 12.15], [-2.12, 1.23, 13.03], [-4.24, 0.0, 13.9], [-4.25, 2.45, 14.74], [-2.13, 1.23, 15.61], [-4.19, 0.04, 16.46], [-4.25, 2.45, 17.34], [-1.95, 1.33, 18.11], [-6.37, -1.23, 7.2], [-4.25, -2.45, 7.94], [-6.37, 3.68, 8.64], [-0.0, 2.45, 9.56], [-4.25, 4.9, 10.45], [-0.0, 7.36, 11.28], [-6.37, -1.23, 12.15], [-4.25, 4.91, 13.03], [-6.37, 3.68, 13.9], [-6.37, -1.23, 14.75], [-4.25, -2.45, 15.61], [-6.37, 3.61, 16.46], [-6.37, -1.23, 17.31], [-4.42, -2.34, 18.11], [-2.12, 6.13, 7.2], [-0.0, 4.9, 7.94], [-2.12, 3.68, 8.64], [-2.12, 6.13, 9.56], [-0.0, 4.9, 10.45], [-2.12, 3.68, 11.28], [-2.12, 6.13, 12.15], [0.0, 4.9, 13.03], [-2.13, 3.68, 13.9], [-2.12, -1.23, 14.74], [-6.37, 1.23, 15.61], [-2.18, 3.71, 16.46], [-2.12, -1.22, 17.32], [-6.37, 1.02, 18.12], [-3.15, 0.64, 31.01], [-4.21, 2.49, 28.3], [-3.15, 0.65, 25.47], [-4.21, 2.49, 22.7], [-3.62, 0.34, 19.72], [-3.15, 4.32, 31.01], [-4.21, -1.19, 28.3], [-3.15, 4.33, 25.47], [-4.18, -1.28, 22.78], [-2.7, 4.05, 19.7], [-6.34, -1.2, 31.01], [-1.03, 4.33, 28.3], [-6.34, -1.19, 25.47], [-0.97, 4.4, 22.76], [-6.36, -1.23, 20.23], [-6.34, 2.48, 31.01], [-1.03, 0.65, 28.3], [-6.34, 2.49, 25.47], [-1.13, 0.66, 22.78], [-0.01, 6.66, 19.72]], "largest_force_eV_per_A": 0.037}, "run_times": ["structure search with the learned potential PET-MAD and D3 (62 atoms): 72 s on 16 vCPUs (Intel Xeon).", "r²SCAN+rVV10 relaxation of a slab in our DFT code, 5 runs (20 to 62 atoms): 48 to 390 s each on 16 vCPUs (AMD EPYC).", "r²SCAN+rVV10 single point of a slab in our DFT code, 5 runs (20 to 62 atoms): 53 to 464 s each on 16 vCPUs (AMD EPYC, Intel Xeon)."]}